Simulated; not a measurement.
{"formula": "Ti3MnAl3Ge2", "space_group": "P-62m", "property": "plasma frequency and Fermi velocity", "method": {"name": "r²SCAN", "program": "The DFT code and BoltzTraP2 26.3.1", "known_error": "In our tests on 28 metals, its plasma frequencies missed the measured ones by 13% in the median and were mostly too high, most of all in the magnets Fe and FeSn, at 1.7 and 2.6 times the measured."}, "notes": ["BoltzTraP2 interpolated the bands from 70 irreducible k-points. The sums over the Fermi surface are at 300 K, without spin–orbit coupling. The plasma frequency is Drude's, unscreened. All electrons are taken to have one mean free path λ, which isn't calculated. Correlations that make electrons heavier are left out.", "These are the figures of the magnetic order that is given, and can change much with that order.", "The remaining notes are on the crystal's structure and ground state.", "r²SCAN can give a metal moments that are too large, or that the real one lacks, and can choose the wrong order."], "structure": {"cell": {"a": 6.456, "c": 3.858}, "sites": [["Ti", "3f", 0.4006, 0, 0], ["Mn", "1a", 0, 0, 0], ["Al", "3g", 0.7617, 0, 0.5], ["Ge", "2d", "1/3", "2/3", 0.5]], "relaxed_in": "r²SCAN", "starting_structure": "a calculated one from the Alexandria database"}, "values": {"plasma_frequency_eV": 1.54, "rms_fermi_velocity_1e5_m_per_s": 2.03, "resistivity_times_mean_free_path_1e-16_ohm_m2": 47.0, "lowest_plasma_frequency_eV": 1.52, "highest_plasma_frequency_eV": 1.58, "resistivity_times_mean_free_path_along_best_axis_1e-16_ohm_m2": 45.7, "resistivity_times_mean_free_path_along_worst_axis_1e-16_ohm_m2": 49.8}, "ground_state": {"method": "r²SCAN", "program": "dft", "energy_above_hull_meV_per_atom": 121, "magnetic_order": "antiferromagnetic"}, "notes_on_the_results": {"notes": ["The plasma frequency is 1.52 eV in the ab plane and 1.58 along c, with a root mean square of 1.54. On their own k-mesh, these sums have 0.34 states per eV and atom at the Fermi level.", "The resistivity times λ is 45.7 × 10⁻¹⁶ Ω m² in the ab plane and 49.8 along c, with a harmonic mean of 47.0."]}, "run_times": {"this_property": ["r²SCAN single point with band energies, 3 runs (18 atoms, 448 k-points, spin-polarised): from 29 s (bands at 32 k-points) to 1.7 min (bands at 320 k-points) on 16 vCPUs (AMD EPYC), summing to 3.0 min.", "BoltzTraP2, band interpolation and Boltzmann transport, 2 runs (18 atoms, 14 bands): 4 s (32 irreducible k-points) and 4 s (70 irreducible k-points) on 4 vCPUs (AMD EPYC).", "Together these used 49 vCPU-minutes."]}}